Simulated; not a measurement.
{"formula": "C", "crystal": "diamond", "space_group": "Fd-3m", "property": "how much a point defect lowers the lattice thermal conductivity", "of": {"defect": "Gd on C's site", "site": "8a (0.125, 0.125, 0.125)", "charge": -1, "unpaired_electrons": 0, "guest's_distance_from_that_site_in_r²SCAN_Å": 0.0, "masses_amu": {"Gd": 157.2, "C": 12.0}, "1e20_per_cm3_as_percent_of_the_atoms": 0.056}, "series": ["Defects on C's site in diamond, at a charge of −1, as scatterers of heat", "Gd on C's site in diamond, at each charge, as a scatterer of heat", "Gd on C's site in different crystals, at a charge of −1, as a scatterer of heat"], "method": {"programs": "VASP 6.6.1 for the forces, phono3py 4.13 for three-phonon scattering and the Boltzmann equation, FourPhonon 1.3 for four-phonon scattering, and our own scripts for the sum over the three lowest branches, isotope scattering (by Tamura's formula), relaxations, force constants and T-matrix", "steps": ["The defect's spin and starting structure were taken from a separate search of ours in VASP, among several structures. By that search's energies in r²SCAN, set against HSE06's band edges, this is its stable charge for Fermi levels from 2.48 to 5.3 eV above the valence-band top, in a gap of 5.3 eV.", "It was relaxed in r²SCAN in supercells of 64 and 216 sites, and from r²SCAN's structure in HSE06 and in PBEsol in 64, each at that method's own lattice constants, in a uniform background charge. Since one k-point can distort a defect in the small supercell, r²SCAN relaxed it there with 4 symmetric ones, and the force that one alone then leaves was taken out of the other two methods' relaxations. Its distances and stretching constants are given for the large supercell in r²SCAN, and for the small one in the other two.", "In each of those, force constants were calculated for the guest and its first neighbours, and for any far-moved or spin-bearing atoms and their neighbours, by moves of ±0.02 Å, with symmetry used for equivalent atoms. HSE06 and PBEsol take the change from the small supercell to the large one from r²SCAN. Further out, to about 7 Å, the change in the force constants comes from the defect's strain and the pure crystal's third-order constants.", "Each phonon's rate of scattering is the T-matrix's, which holds to all orders for one defect in an endless crystal (after Mingo and others, 2010). It's averaged over the defect's orientations, multiplied by the concentration, and added to the phonon's other rates. A rate that is given for a frequency is a weighted mean over the phonons within about 12% of it, each scaled to it as the fourth power (or within about 20% and as the square, for the pure crystal's). So near a sharp resonance it can be far from the rate at that very frequency. Mass and bonds interfere, so their separate parts don't add up to the whole. A resonance here is a frequency at which one scattering channel's phase shift rises through an odd multiple of π/2, where that channel scatters as strongly as it can. It may be sharp or very broad, and is counted only if the shift goes on by at least 0.1π before it falls back. The shifts are found with the crystal's spectrum smoothed over about 0.2% of its highest frequency, so a resonance that needs a sharper feature of that spectrum, such as a flat band's edge, isn't counted. In 200 tests on coarser grids of frequencies and wavevectors, 96% gave the same result within 3%. In the others the lowest resonance moved by up to 60%, or was found on only one grid.", "The pure crystal was relaxed in each method, at 0 K and with no thermal expansion. HSE06's was relaxed in r²SCAN with the hybrid's change in the forces and stress added, as found in a supercell of 64 atoms.", "Its harmonic force constants come from moving each atom by ±0.02 Å, in r²SCAN in a supercell of 216 atoms. HSE06's and PBEsol's are those, plus the method's own difference from r²SCAN in 64 atoms. Each supercell has one k-point, away from Γ, and a cutoff of 420 eV.", "Its third- and fourth-order constants were fitted to the forces in small, randomly shaken supercells, in r²SCAN and in PBEsol. HSE06 has no fit of its own. It takes r²SCAN's, with the third order multiplied by 1.06, the ratio of the two methods' cubic forces in one shaken supercell.", "The conductivity is the lattice's alone, with three-phonon, four-phonon and natural isotope scattering, and is a mean over directions unless one is named. Relaxation times were summed over a mesh of 29,791 wavevectors, except in the three lowest branches, which our own script summed over 6,000 distinct ones that crowd towards Γ. There the three- and four-phonon rates are interpolated, with the three-phonon ones near Γ calculated on meshes two and four times as fine. For longer waves than were calculated, both are taken to fall as the square of the frequency. What the full solution of the Boltzmann equation adds to the relaxation times' result was taken from a mesh of 9,261 wavevectors, and the tunnelling between branches was added."], "known_error": "This method missed our pass mark against measurements at 300 K. For 11 impurities that give few free carriers, r²SCAN's added thermal resistivity is typically off by a factor of 1.6, either way, where the mark was 1.5. The worst three are off by 2.5 to 3, and the conductivity itself typically by 22%. Of 21 pairs of their samples that differ clearly, 15 are in the right order. A twelfth impurity gave no result. It's much worse for dopants that give free carriers. For five in Si, 3C-SiC and GaN, the measured added resistivity is typically four times r²SCAN's, and can be far more, probably because the carriers' own scattering is left out. So these values aren't those of a crystal with that many free carriers. The change in the force constants is cut off beyond the nearest atoms, in every method alike. Against r²SCAN's own forces for a frozen sound wave, on ten dopants, that put the bonds' part of the scattering off by about 10% in the middle of the acoustic band, and by a typical factor of 1.5 (2.7 at worst) at the lowest frequencies tested, either way. Against published calculations of 12 defects, r²SCAN's added resistivity is within 40% for nine. For three shallow dopants it's about two to four times smaller than theirs, which we haven't explained."}, "results": {"r²SCAN": {"mean_conductivity_at_300_K_without_free_carriers_W_per_m_K": {"pure": 2250, "1e17 per cm³": 2220, "1e18 per cm³": 2070, "1e19 per cm³": 1330, "1e20 per cm³": 368, "1e21 per cm³": 73.9}, "defects_per_cm3_that_lower_it_by": {"a tenth": 1.3e+18, "half": 1.5e+19}, "with_1e20_defects_per_cm3": {"fall_at_300_K_percent": 84, "added_thermal_resistivity_at_300_K_m_K_per_kW": 2.3, "conductivity_at_300_K_with_part_of_the_scattering_W_per_m_K": {"the change of mass alone": 496, "the change of the bonds alone": 431}, "other_conductivities_W_per_m_K": {"at 200 K": {"pure": 4770, "with_defects": 406}, "at 400 K": {"pure": 1540, "with_defects": 366}, "at 600 K": {"pure": 964, "with_defects": 343}, "with boundaries that limit free paths to 20 nm, at 300 K": {"pure": 77.9, "with_defects": 58.6}, "with boundaries that limit free paths to 100 nm, at 300 K": {"pure": 314, "with_defects": 147}, "with boundaries that limit free paths to 1000 nm, at 300 K": {"pure": 1220, "with_defects": 258}}, "below_which_half_of_the_heat_is_carried_by_relaxation_times_at_300_K": {"frequency_THz": {"pure": 14}, "free_path_nm": {"pure": 500}}, "mean_scattering_rates_of_phonons_at_300_K_per_ns": {"4 THz": {"by_their_mass_alone": 15, "in_the_pure_crystal": 4.3}, "6 THz": {"by_their_mass_alone": 690, "in_the_pure_crystal": 8.7}, "8 THz": {"by_their_mass_alone": 390, "in_the_pure_crystal": 13}, "12 THz": {"by_their_mass_alone": 83, "in_the_pure_crystal": 19}, "16 THz": {"by_their_mass_alone": 56, "in_the_pure_crystal": 21}, "24 THz": {"by_their_mass_alone": 76, "in_the_pure_crystal": 40}}}, "lowest_resonance": {"frequency_THz": 3.4}, "the_guest's_neighbours": [{"to": "4 C", "distance_Å": 2.0, "stretching_constant_eV_per_Å2": 29.5}], "C's_neighbours_in_the_pure_crystal": [{"to": "4 C", "distance_Å": 1.54, "stretching_constant_eV_per_Å2": 13.8}], "principal_stiffnesses_against_moving_that_atom_alone_eV_per_Å2": {"Gd": [38.9, 38.9, 38.9], "C in the pure crystal": [46.2, 46.2, 46.2]}}, "HSE06": {"mean_conductivity_at_300_K_without_free_carriers_W_per_m_K": {"pure": 2510, "1e17 per cm³": 2480, "1e18 per cm³": 2300, "1e19 per cm³": 1470, "1e20 per cm³": 401, "1e21 per cm³": 79.0}, "defects_per_cm3_that_lower_it_by": {"a tenth": 1.2e+18, "half": 1.5e+19}, "with_1e20_defects_per_cm3": {"fall_at_300_K_percent": 84, "added_thermal_resistivity_at_300_K_m_K_per_kW": 2.1, "conductivity_at_300_K_with_part_of_the_scattering_W_per_m_K": {"the change of mass alone": 522, "the change of the bonds alone": 472}, "other_conductivities_W_per_m_K": {"at 200 K": {"pure": 5440, "with_defects": 436}, "at 400 K": {"pure": 1700, "with_defects": 402}, "at 600 K": {"pure": 1060, "with_defects": 381}, "with boundaries that limit free paths to 20 nm, at 300 K": {"pure": 79.3, "with_defects": 60.5}, "with boundaries that limit free paths to 100 nm, at 300 K": {"pure": 323, "with_defects": 155}, "with boundaries that limit free paths to 1000 nm, at 300 K": {"pure": 1300, "with_defects": 278}}, "below_which_half_of_the_heat_is_carried_by_relaxation_times_at_300_K": {"frequency_THz": {"pure": 14}, "free_path_nm": {"pure": 580}}, "mean_scattering_rates_of_phonons_at_300_K_per_ns": {"4 THz": {"by_their_mass_alone": 14, "in_the_pure_crystal": 3.3}, "6 THz": {"by_their_mass_alone": 560, "in_the_pure_crystal": 6.9}, "8 THz": {"by_their_mass_alone": 440, "in_the_pure_crystal": 11}, "12 THz": {"by_their_mass_alone": 86, "in_the_pure_crystal": 17}, "16 THz": {"by_their_mass_alone": 57, "in_the_pure_crystal": 19}, "24 THz": {"by_their_mass_alone": 75, "in_the_pure_crystal": 38}}}, "lowest_resonance": {"frequency_THz": 3.2}, "the_guest's_neighbours": [{"to": "4 C", "distance_Å": 1.98, "stretching_constant_eV_per_Å2": 31.7}], "C's_neighbours_in_the_pure_crystal": [{"to": "4 C", "distance_Å": 1.53, "stretching_constant_eV_per_Å2": 15.6}], "principal_stiffnesses_against_moving_that_atom_alone_eV_per_Å2": {"Gd": [39.3, 39.3, 39.3], "C in the pure crystal": [48.9, 48.9, 48.9]}}, "PBEsol": {"mean_conductivity_at_300_K_without_free_carriers_W_per_m_K": {"pure": 2220, "1e17 per cm³": 2200, "1e18 per cm³": 2050, "1e19 per cm³": 1330, "1e20 per cm³": 373, "1e21 per cm³": 72.8}, "defects_per_cm3_that_lower_it_by": {"a tenth": 1.3e+18, "half": 1.6e+19}, "with_1e20_defects_per_cm3": {"fall_at_300_K_percent": 83, "added_thermal_resistivity_at_300_K_m_K_per_kW": 2.2, "conductivity_at_300_K_with_part_of_the_scattering_W_per_m_K": {"the change of mass alone": 495, "the change of the bonds alone": 426}, "other_conductivities_W_per_m_K": {"at 200 K": {"pure": 4770, "with_defects": 406}, "at 400 K": {"pure": 1510, "with_defects": 371}, "at 600 K": {"pure": 934, "with_defects": 345}, "with boundaries that limit free paths to 20 nm, at 300 K": {"pure": 79.5, "with_defects": 60.1}, "with boundaries that limit free paths to 100 nm, at 300 K": {"pure": 319, "with_defects": 151}, "with boundaries that limit free paths to 1000 nm, at 300 K": {"pure": 1210, "with_defects": 266}}, "below_which_half_of_the_heat_is_carried_by_relaxation_times_at_300_K": {"frequency_THz": {"pure": 14}, "free_path_nm": {"pure": 490}}, "mean_scattering_rates_of_phonons_at_300_K_per_ns": {"4 THz": {"by_their_mass_alone": 17, "in_the_pure_crystal": 4.1}, "6 THz": {"by_their_mass_alone": 820, "in_the_pure_crystal": 8.2}, "8 THz": {"by_their_mass_alone": 330, "in_the_pure_crystal": 13}, "12 THz": {"by_their_mass_alone": 78, "in_the_pure_crystal": 19}, "16 THz": {"by_their_mass_alone": 56, "in_the_pure_crystal": 22}, "24 THz": {"by_their_mass_alone": 80, "in_the_pure_crystal": 42}}}, "lowest_resonance": {"frequency_THz": 3.1}, "the_guest's_neighbours": [{"to": "4 C", "distance_Å": 1.99, "stretching_constant_eV_per_Å2": 30.1}], "C's_neighbours_in_the_pure_crystal": [{"to": "4 C", "distance_Å": 1.54, "stretching_constant_eV_per_Å2": 14.2}], "principal_stiffnesses_against_moving_that_atom_alone_eV_per_Å2": {"Gd": [37.3, 37.3, 37.3], "C in the pure crystal": [45.1, 45.1, 45.1]}}}, "structure": {"host": {"cell_in_Å": {"r²SCAN": {"a": 3.561}, "HSE06": {"a": 3.543}, "PBEsol": {"a": 3.555}}, "sites_in_r²SCAN": [["C", "8a", 0.125, 0.125, 0.125]], "origin_choice": 2, "starting_structure": "a measured one from the Crystallography Open Database"}, "the_guest's_place_in_r²SCAN_as_fractions_of_the_cell": [0.125, 0.125, 0.125], "nearby_atoms_in_r²SCAN_in_Å_from_the_guest_with_x_along_a_and_y_in_the_plane_of_a_and_b": [["Gd", 0.0, 0.0, 0.0], ["C", 1.16, -1.16, 1.16], ["C", 1.16, 1.16, -1.16], ["C", -1.16, 1.16, 1.16], ["C", -1.16, -1.16, -1.16], ["C", -0.04, 1.84, 1.84], ["C", -0.04, -1.84, -1.84], ["C", -1.84, -1.84, -0.04], ["C", -1.84, 0.04, 1.84], ["C", 1.84, 1.84, -0.04], ["C", 1.84, 0.04, -1.84], ["C", 0.04, 1.84, -1.84], ["C", -1.84, -0.04, -1.84], ["C", -1.84, 1.84, 0.04], ["C", 0.04, -1.84, 1.84], ["C", 1.84, -1.84, 0.04], ["C", 1.84, -0.04, 1.84]]}, "notes": {"on all the methods": ["These values are for this defect alone, spread at random, with no clusters or precipitates. The higher concentrations may be far more than the crystal can dissolve.", "A charged defect comes with free carriers or with other defects that balance its charge, and their own scattering is left out, as is any heat that carriers conduct. For a shallow dopant, the free carriers can scatter more than the dopant does.", "The 4f electrons of Gd are held in the core, as many as Gd³⁺ has.", "Spin–orbit coupling is left out.", "In r²SCAN, the added resistivity at 1e20 per cm³ changes by 0.9% without the finest mesh of wavevectors, by relaxation times.", "In the small supercell, one k-point leaves a force of up to 0.87 eV/Å in r²SCAN on the structure that was relaxed with several. So the defect feels its periodic images strongly there, and the other methods' differences from r²SCAN are less sure.", "The pure crystal's own force constants and scattering rates were calculated once beforehand, in 65 core-hours, which the runs below leave out.", "VASP prints its BRMIX warning once in a charged cell's first, rough run, since that starts from neutral atoms' density. That one is harmless."], "on r²SCAN": ["Left free, it lost some of the symmetry of r²SCAN's structure in the small supercell, but gained only 3 meV by that. The single k-point lacks that symmetry too and is the likely cause, so it was relaxed again with the symmetry held, and that is the structure used."], "on PBEsol": ["Left free, it lost some of the symmetry of r²SCAN's structure in the small supercell, but gained only 1 meV by that. The single k-point lacks that symmetry too and is the likely cause, so it was relaxed again with the symmetry held, and that is the structure used."]}, "run_times": ["r²SCAN relaxation in VASP (64 atoms): 271 s on 32 vCPUs (AMD EPYC).", "r²SCAN relaxation in VASP, 3 runs (64 to 216 atoms): 27 to 655 s each on 16 vCPUs (AMD EPYC, Intel Xeon).", "r²SCAN force constants in VASP, 3 runs (64 to 216 atoms): 228 to 1,732 s each on 16 vCPUs (AMD EPYC, Intel Xeon).", "the change in the force constants, and the supercell's stability, 4 runs: 2 s each on 4 vCPUs (AMD EPYC).", "the T-matrix, and the Boltzmann equation in phono3py, 3 runs: 305 to 409 s each on 16 vCPUs (AMD EPYC, Intel Xeon).", "the scattering's phase shifts, for any resonances, 3 runs: 87 to 92 s each on 16 vCPUs (Intel Xeon).", "HSE06 relaxation in VASP (64 atoms): 154 s on 16 vCPUs (Intel Xeon).", "HSE06 force constants in VASP (64 atoms): 936 s on 16 vCPUs (AMD EPYC).", "PBEsol relaxation in VASP, 2 runs (64 atoms): 35 to 42 s each on 16 vCPUs (AMD EPYC).", "PBEsol force constants in VASP (64 atoms): 182 s on 16 vCPUs (AMD EPYC)."]}